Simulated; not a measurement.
{"material": "amorphous Lu₀.₉Si₀.₁O₁.₅₅ on GaN", "family": "amorphous insulators on GaN and silicon carbide", "design": {"channel": "GaN", "host": "Lu", "guest": "Si", "share": 0.1, "nitrogen": 0}, "what": "one periodic stack of amorphous Lu₀.₉Si₀.₁O₁.₅₅ and GaN(0001), with two interfaces", "formula": "Ga120Lu36H18N120O71Si4", "method": "Quenched from the melt with the learned potential PET-MAD, and partly relaxed in r²SCAN with the channel's inner planes held. The barriers use this stack's line-up, HSE06 edges for the channel, and dielectric-dependent PBE0 edges for the vibrating glass. The channel is two mirrored halves, whose backs are capped with hydrogen and face each other across a gap.", "check_against_measurements": {"summary": "Barriers for holes were compared with 18 photoemission values from three groups, mostly of simple oxides on GaN. A change of insulator within one group's values was 0.63 eV off, against 1.03 eV for predicting no change, but among the metal oxides alone it was hardly better than predicting no change. Barriers for electrons failed the same check (1.6 eV off, no better than no change), and oxynitrides, the interface's own dipole and the other properties are unchecked.", "properties": {"barrier for holes": {"bar": "missed, with an error in a change of 0.63 eV, where 0.5 was allowed and predicting no change gives 1.03", "least_change_taken_as_resolved": "0.65 eV"}}, "failed": {"barrier for electrons": "an error in a change of 1.63 eV, against a bar of 0.50 and 1.60 for predicting no change"}}, "known_limit": "Against 12 measured cases on GaN and SiC, ten of this method's conduction edges were within about 0.8 eV, as often high as low. MgO's was about 3 eV too low, and that of an oxide of Al and Ti 1.5 eV too high. So a change in the barrier for electrons between insulators was no better than predicting none.", "caveats": ["By our own rule, a cell is partly crystallised if its cations' strongest Bragg peak is over half a perfect crystal's. Glassy ones have 0.15 to 0.4 of it, and some lie between.", "The hybrid's gaps of these glasses can miss those of real films by about 2 eV either way. Silica's is 9.9 eV against a measured 8.9 (Afanas'ev and Stesmans, 2000), and MgO's barriers on GaN are 2.3 eV for holes and 0.1 for electrons, against a measured 1.2 and 2.8 (Supardan and colleagues, 2019)."], "quench_ps": 14.1, "partly_crystallised": false, "strongest_bragg_peak_of_the_cations": 0.418, "barriers_ev": {"electrons": 1.053, "holes": 1.671}, "r2scan_gap_at_one_k_point_ev": 2.385, "largest_force_left_ev_angstrom": 0.114, "structure_from_learned_potential": {"lattice_angstrom": [[9.567, 5.524, 0.0], [-9.567, 5.524, 0.0], [0.0, 0.0, 44.943]], "sites_fractional": [["Ga", 0.0087, 0.5145, 0.625], ["Ga", 0.1772, 0.8439, 0.6247], ["Ga", 0.998, 0.0042, 0.6252], ["Ga", 0.1679, 0.3348, 0.628], ["Ga", 0.3387, 0.6769, 0.6244], ["Ga", 0.3296, 0.1709, 0.6244], ["Ga", 0.5066, 0.5076, 0.6257], ["Ga", 0.6703, 0.8382, 0.6242], ["Ga", 0.5098, 0.0186, 0.6221], ["Ga", 0.6763, 0.344, 0.6212], ["Ga", 0.837, 0.6719, 0.6212], ["Ga", 0.8395, 0.181, 0.6233], ["N", 0.1746, 0.677, 0.6096], ["N", 0.3377, 0.0098, 0.6091], ["N", 0.1643, 0.1708, 0.6103], ["N", 0.3372, 0.505, 0.6125], ["N", 0.5065, 0.8443, 0.6108], ["N", 0.5012, 0.3393, 0.6109], ["N", 0.6684, 0.672, 0.6094], ["N", 0.8332, 0.0068, 0.6104], ["N", 0.6752, 0.1782, 0.6075], ["N", 0.8423, 0.5101, 0.6081], ["N", 0.0063, 0.841, 0.6107], ["N", 0.0105, 0.3466, 0.6108], ["Ga", 0.1673, 0.6678, 0.5666], ["Ga", 0.3333, 0.001, 0.5662], ["Ga", 0.1661, 0.1675, 0.567], ["Ga", 0.3332, 0.4998, 0.5678], ["Ga", 0.5009, 0.8345, 0.5667], ["Ga", 0.4995, 0.3339, 0.5669], ["Ga", 0.6661, 0.6669, 0.5661], ["Ga", 0.8334, 0.0009, 0.5668], ["Ga", 0.668, 0.1677, 0.5652], ["Ga", 0.8352, 0.5011, 0.5655], ["Ga", 0.0018, 0.8351, 0.5668], ["Ga", 0.0024, 0.3356, 0.5672], ["N", 0.0, 0.5, 0.5523], ["N", 0.1667, 0.8333, 0.5523], ["N", 0.0, 0.0, 0.5523], ["N", 0.1667, 0.3333, 0.5523], ["N", 0.3333, 0.6667, 0.5523], ["N", 0.3333, 0.1667, 0.5523], ["N", 0.5, 0.5, 0.5523], ["N", 0.6667, 0.8333, 0.5523], ["N", 0.5, 0.0, 0.5523], ["N", 0.6667, 0.3333, 0.5523], ["N", 0.8333, 0.6667, 0.5523], ["N", 0.8333, 0.1667, 0.5523], ["Ga", 0.0, 0.5, 0.5087], ["Ga", 0.1667, 0.8333, 0.5087], ["Ga", 0.0, 0.0, 0.5087], ["Ga", 0.1667, 0.3333, 0.5087], ["Ga", 0.3333, 0.6667, 0.5087], ["Ga", 0.3333, 0.1667, 0.5087], ["Ga", 0.5, 0.5, 0.5087], ["Ga", 0.6667, 0.8333, 0.5087], ["Ga", 0.5, 0.0, 0.5087], ["Ga", 0.6667, 0.3333, 0.5087], ["Ga", 0.8333, 0.6667, 0.5087], ["Ga", 0.8333, 0.1667, 0.5087], ["N", 0.1667, 0.6667, 0.4945], ["N", 0.3333, 1.0, 0.4945], ["N", 0.1667, 0.1667, 0.4945], ["N", 0.3333, 0.5, 0.4945], ["N", 0.5, 0.8333, 0.4945], ["N", 0.5, 0.3333, 0.4945], ["N", 0.6667, 0.6667, 0.4945], ["N", 0.8333, 1.0, 0.4945], ["N", 0.6667, 0.1667, 0.4945], ["N", 0.8333, 0.5, 0.4945], ["N", 0.0, 0.8333, 0.4945], ["N", 1.0, 0.3333, 0.4945], ["Ga", 0.1667, 0.6667, 0.4509], ["Ga", 0.3333, 1.0, 0.4509], ["Ga", 0.1667, 0.1667, 0.4509], ["Ga", 0.3333, 0.5, 0.4509], ["Ga", 0.5, 0.8333, 0.4509], ["Ga", 0.5, 0.3333, 0.4509], ["Ga", 0.6667, 0.6667, 0.4509], ["Ga", 0.8333, 1.0, 0.4509], ["Ga", 0.6667, 0.1667, 0.4509], ["Ga", 0.8333, 0.5, 0.4509], ["Ga", 0.0, 0.8333, 0.4509], ["Ga", 1.0, 0.3333, 0.4509], ["N", 0.0, 0.5, 0.4367], ["N", 0.1667, 0.8333, 0.4367], ["N", 0.0, 0.0, 0.4367], ["N", 0.1667, 0.3333, 0.4367], ["N", 0.3333, 0.6667, 0.4367], ["N", 0.3333, 0.1667, 0.4367], ["N", 0.5, 0.5, 0.4367], ["N", 0.6667, 0.8333, 0.4367], ["N", 0.5, 0.0, 0.4367], ["N", 0.6667, 0.3333, 0.4367], ["N", 0.8333, 0.6667, 0.4367], ["N", 0.8333, 0.1667, 0.4367], ["Ga", 0.0, 0.5, 0.3931], ["Ga", 0.1667, 0.8333, 0.3931], ["Ga", 0.0, 0.0, 0.3931], ["Ga", 0.1667, 0.3333, 0.3931], ["Ga", 0.3333, 0.6667, 0.3931], ["Ga", 0.3333, 0.1667, 0.3931], ["Ga", 0.5, 0.5, 0.3931], ["Ga", 0.6667, 0.8333, 0.3931], ["Ga", 0.5, 0.0, 0.3931], ["Ga", 0.6667, 0.3333, 0.3931], ["Ga", 0.8333, 0.6667, 0.3931], ["Ga", 0.8333, 0.1667, 0.3931], ["N", 0.1667, 0.6667, 0.3789], ["N", 0.3333, 1.0, 0.3789], ["N", 0.1667, 0.1667, 0.3789], ["N", 0.3333, 0.5, 0.3789], ["N", 0.5, 0.8333, 0.3789], ["N", 0.5, 0.3333, 0.3789], ["N", 0.6667, 0.6667, 0.3789], ["N", 0.8333, 1.0, 0.3789], ["N", 0.6667, 0.1667, 0.3789], ["N", 0.8333, 0.5, 0.3789], ["N", 0.0, 0.8333, 0.3789], ["N", 1.0, 0.3333, 0.3789], ["H", 0.3333, 1.0, 0.3562], ["H", 0.1667, 0.1667, 0.3562], ["H", 0.3333, 0.5, 0.3562], ["H", 0.5, 0.8333, 0.3562], ["H", 0.6667, 0.6667, 0.3562], ["H", 0.6667, 0.1667, 0.3562], ["H", 0.8333, 0.5, 0.3562], ["H", 0.0, 0.8333, 0.3562], ["H", 1.0, 0.3333, 0.3562], ["Ga", 0.9958, 0.4959, 0.0034], ["Ga", 0.1623, 0.8334, 0.0007], ["Ga", 0.9951, 0.9954, 0.0001], ["Ga", 0.1586, 0.3266, 0.0002], ["Ga", 0.3274, 0.666, 0.0015], ["Ga", 0.3296, 0.1647, 0.0001], ["Ga", 0.4948, 0.498, 0.0004], ["Ga", 0.6611, 0.8291, 0.0002], ["Ga", 0.4967, 0.998, 0.9987], ["Ga", 0.6622, 0.3295, 0.0014], ["Ga", 0.825, 0.6604, 0.9987], ["Ga", 0.8288, 0.1585, 0.0004], ["N", 0.1621, 0.6663, 0.0153], ["N", 0.3313, 0.9994, 0.0142], ["N", 0.1629, 0.1621, 0.0144], ["N", 0.3261, 0.4969, 0.0142], ["N", 0.4956, 0.8317, 0.0144], ["N", 0.4957, 0.3309, 0.0144], ["N", 0.6616, 0.6634, 0.0142], ["N", 0.8288, 0.9942, 0.0148], ["N", 0.663, 0.1621, 0.0142], ["N", 0.8278, 0.4974, 0.0149], ["N", 0.992, 0.8273, 0.0137], ["N", 0.9939, 0.3265, 0.0152], ["Ga", 0.1667, 0.6673, 0.0584], ["Ga", 0.3337, 0.0002, 0.0576], ["Ga", 0.1664, 0.166, 0.0577], ["Ga", 0.3324, 0.4995, 0.0577], ["Ga", 0.4999, 0.8337, 0.0577], ["Ga", 0.4993, 0.333, 0.0579], ["Ga", 0.6664, 0.6665, 0.0576], ["Ga", 0.8329, 0.9993, 0.0579], ["Ga", 0.6662, 0.1657, 0.0576], ["Ga", 0.8323, 0.5002, 0.0581], ["Ga", 0.9986, 0.8323, 0.0574], ["Ga", 0.9994, 0.3318, 0.0582], ["N", 0.0, 0.5, 0.072], ["N", 0.1667, 0.8333, 0.072], ["N", 0.0, 0.0, 0.072], ["N", 0.1667, 0.3333, 0.072], ["N", 0.3333, 0.6667, 0.072], ["N", 0.3333, 0.1667, 0.072], ["N", 0.5, 0.5, 0.072], ["N", 0.6667, 0.8333, 0.072], ["N", 0.5, 0.0, 0.072], ["N", 0.6667, 0.3333, 0.072], ["N", 0.8333, 0.6667, 0.072], ["N", 0.8333, 0.1667, 0.072], ["Ga", 0.0, 0.5, 0.1156], ["Ga", 0.1667, 0.8333, 0.1156], ["Ga", 0.0, 0.0, 0.1156], ["Ga", 0.1667, 0.3333, 0.1156], ["Ga", 0.3333, 0.6667, 0.1156], ["Ga", 0.3333, 0.1667, 0.1156], ["Ga", 0.5, 0.5, 0.1156], ["Ga", 0.6667, 0.8333, 0.1156], ["Ga", 0.5, 0.0, 0.1156], ["Ga", 0.6667, 0.3333, 0.1156], ["Ga", 0.8333, 0.6667, 0.1156], ["Ga", 0.8333, 0.1667, 0.1156], ["N", 0.1667, 0.6667, 0.1298], ["N", 0.3333, 1.0, 0.1298], ["N", 0.1667, 0.1667, 0.1298], ["N", 0.3333, 0.5, 0.1298], ["N", 0.5, 0.8333, 0.1298], ["N", 0.5, 0.3333, 0.1298], ["N", 0.6667, 0.6667, 0.1298], ["N", 0.8333, 1.0, 0.1298], ["N", 0.6667, 0.1667, 0.1298], ["N", 0.8333, 0.5, 0.1298], ["N", 0.0, 0.8333, 0.1298], ["N", 1.0, 0.3333, 0.1298], ["Ga", 0.1667, 0.6667, 0.1734], ["Ga", 0.3333, 1.0, 0.1734], ["Ga", 0.1667, 0.1667, 0.1734], ["Ga", 0.3333, 0.5, 0.1734], ["Ga", 0.5, 0.8333, 0.1734], ["Ga", 0.5, 0.3333, 0.1734], ["Ga", 0.6667, 0.6667, 0.1734], ["Ga", 0.8333, 1.0, 0.1734], ["Ga", 0.6667, 0.1667, 0.1734], ["Ga", 0.8333, 0.5, 0.1734], ["Ga", 0.0, 0.8333, 0.1734], ["Ga", 1.0, 0.3333, 0.1734], ["N", 0.0, 0.5, 0.1876], ["N", 0.1667, 0.8333, 0.1876], ["N", 0.0, 0.0, 0.1876], ["N", 0.1667, 0.3333, 0.1876], ["N", 0.3333, 0.6667, 0.1876], ["N", 0.3333, 0.1667, 0.1876], ["N", 0.5, 0.5, 0.1876], ["N", 0.6667, 0.8333, 0.1876], ["N", 0.5, 0.0, 0.1876], ["N", 0.6667, 0.3333, 0.1876], ["N", 0.8333, 0.6667, 0.1876], ["N", 0.8333, 0.1667, 0.1876], ["Ga", 0.0, 0.5, 0.2312], ["Ga", 0.1667, 0.8333, 0.2312], ["Ga", 0.0, 0.0, 0.2312], ["Ga", 0.1667, 0.3333, 0.2312], ["Ga", 0.3333, 0.6667, 0.2312], ["Ga", 0.3333, 0.1667, 0.2312], ["Ga", 0.5, 0.5, 0.2312], ["Ga", 0.6667, 0.8333, 0.2312], ["Ga", 0.5, 0.0, 0.2312], ["Ga", 0.6667, 0.3333, 0.2312], ["Ga", 0.8333, 0.6667, 0.2312], ["Ga", 0.8333, 0.1667, 0.2312], ["N", 0.1667, 0.6667, 0.2454], ["N", 0.3333, 1.0, 0.2454], ["N", 0.1667, 0.1667, 0.2454], ["N", 0.3333, 0.5, 0.2454], ["N", 0.5, 0.8333, 0.2454], ["N", 0.5, 0.3333, 0.2454], ["N", 0.6667, 0.6667, 0.2454], ["N", 0.8333, 1.0, 0.2454], ["N", 0.6667, 0.1667, 0.2454], ["N", 0.8333, 0.5, 0.2454], ["N", 0.0, 0.8333, 0.2454], ["N", 1.0, 0.3333, 0.2454], ["H", 0.3333, 1.0, 0.2681], ["H", 0.1667, 0.1667, 0.2681], ["H", 0.3333, 0.5, 0.2681], ["H", 0.5, 0.8333, 0.2681], ["H", 0.6667, 0.6667, 0.2681], ["H", 0.6667, 0.1667, 0.2681], ["H", 0.8333, 0.5, 0.2681], ["H", 0.0, 0.8333, 0.2681], ["H", 1.0, 0.3333, 0.2681], ["Lu", 0.1498, 0.1531, 0.9318], ["Lu", 0.3008, 0.6743, 0.8752], ["O", 0.2541, 0.4664, 0.8568], ["O", 0.7464, 0.6948, 0.7142], ["Lu", 0.8238, 0.9816, 0.9326], ["O", 0.5368, 0.5434, 0.6689], ["O", 0.4344, 0.0783, 0.7188], ["O", 0.5998, 0.9522, 0.7155], ["Lu", 0.8297, 0.3226, 0.9407], ["Lu", 0.0106, 0.7293, 0.6891], ["Lu", 0.296, 0.1075, 0.8617], ["O", 0.6841, 0.316, 0.7785], ["Si", 0.1813, 0.1694, 0.7774], ["Lu", 0.4444, 0.4772, 0.8735], ["Lu", 0.8917, 0.8627, 0.7454], ["O", 0.9455, 0.0624, 0.7226], ["O", 0.1984, 0.8554, 0.6658], ["O", 0.1654, 0.0038, 0.9005], ["Lu", 0.394, 0.8857, 0.6878], ["O", 0.152, 0.315, 0.9592], ["O", 0.2931, 0.7822, 0.7283], ["O", 0.3071, 0.8138, 0.9084], ["O", 0.8818, 0.7043, 0.7765], ["O", 0.1065, 0.9685, 0.8377], ["Lu", 0.1734, 0.5009, 0.8153], ["O", 0.7165, 0.0705, 0.8397], ["O", 0.923, 0.6126, 0.9118], ["O", 0.4738, 0.4826, 0.9599], ["O", 0.8442, 0.2071, 0.6634], ["O", 0.6585, 0.3195, 0.96], ["O", 0.9926, 0.4878, 0.9628], ["O", 0.6885, 0.336, 0.8413], ["Lu", 0.7951, 0.0354, 0.6902], ["O", 0.1814, 0.328, 0.6696], ["O", 0.4451, 0.6427, 0.9027], ["O", 0.8341, 0.2282, 0.7218], ["O", 0.3509, 0.6945, 0.6655], ["O", 0.6599, 0.5147, 0.9037], ["O", 0.3162, 0.6678, 0.9597], ["Lu", 0.2798, 0.9575, 0.7498], ["O", 0.9119, 0.692, 0.8516], ["Lu", 0.5116, 0.8022, 0.75], ["Lu", 0.0306, 0.7776, 0.8123], ["Lu", 0.8266, 0.3063, 0.808], ["O", 0.4854, 0.9728, 0.7732], ["O", 0.4118, 0.315, 0.8445], ["O", 0.3295, 0.1653, 0.9579], ["Lu", 0.3809, 0.8678, 0.8132], ["O", 0.501, 0.8149, 0.8478], ["O", 0.8215, 0.6773, 0.6628], ["Si", 0.7954, 0.6419, 0.923], ["Lu", 0.6155, 0.1585, 0.8702], ["O", 0.0215, 0.0351, 0.7813], ["O", 0.5225, 0.0621, 0.6618], ["Lu", 0.124, 0.6101, 0.7504], ["O", 0.8324, 0.1549, 0.7815], ["O", 0.7097, 0.8525, 0.7709], ["O", 0.3016, 0.1298, 0.7848], ["Lu", 0.7286, 0.5087, 0.7512], ["Si", 0.66, 0.9235, 0.8596], ["Lu", 0.8521, 0.4951, 0.8689], ["Lu", 0.6353, 0.1494, 0.7434], ["O", 0.4326, 0.0546, 0.8391], ["O", 0.1392, 0.5079, 0.9069], ["O", 0.6934, 0.366, 0.6611], ["O", 0.4834, 0.987, 0.9576], ["O", 0.9448, 0.5718, 0.7242], ["O", 0.2112, 0.2297, 0.7426], ["Lu", 0.3094, 0.4923, 0.9375], ["O", 0.8234, 0.7936, 0.9118], ["O", 0.5307, 0.4488, 0.7757], ["O", 0.338, 0.6326, 0.7834], ["O", 0.6832, 0.8189, 0.667], ["O", 0.3288, 0.3391, 0.9075], ["Lu", 0.9612, 0.8865, 0.8738], ["O", 0.6611, 0.3416, 0.7193], ["O", 0.7885, 0.6286, 0.9585], ["O", 0.9766, 0.4113, 0.8442], ["Lu", 0.3231, 0.994, 0.9315], ["O", 0.8211, 0.3025, 0.8942], ["Lu", 0.8507, 0.3826, 0.6904], ["O", 0.8226, 0.1483, 0.9588], ["Lu", 0.5071, 0.288, 0.8057], ["O", 0.6503, 0.9626, 0.8947], ["O", 0.4578, 0.6101, 0.7266], ["O", 0.1862, 0.307, 0.7933], ["Lu", 0.3576, 0.4662, 0.7604], ["O", 0.6536, 0.8362, 0.9594], ["Lu", 0.1393, 0.121, 0.6944], ["Lu", 0.5109, 0.3417, 0.9342], ["O", 0.1664, 0.4555, 0.7299], ["O", 0.0102, 0.4438, 0.7826], ["Lu", 0.4925, 0.8264, 0.9329], ["O", 0.7789, 0.8843, 0.8503], ["O", 0.1621, 0.8396, 0.96], ["O", 0.1915, 0.7993, 0.7835], ["O", 0.2022, 0.6951, 0.8361], ["Lu", 0.0367, 0.3281, 0.8804], ["Lu", 0.9992, 0.2538, 0.7482], ["Lu", 0.1168, 0.6596, 0.9357], ["O", 0.0097, 0.5518, 0.6651], ["Lu", 0.5112, 0.2302, 0.6841], ["O", 0.0924, 0.9108, 0.7227], ["Lu", 0.8233, 0.9875, 0.8039], ["Lu", 0.3125, 0.5229, 0.6909], ["O", 0.3168, 0.1756, 0.6656], ["Si", 0.6891, 0.6801, 0.6795], ["O", 0.9887, 0.1264, 0.8993], ["O", 0.4688, 0.1654, 0.9003], ["O", 0.9755, 0.0052, 0.6656], ["O", 0.9897, 0.0034, 0.9593]]}, "structure_after_r2scan": {"lattice_angstrom": [[9.567, 5.524, 0.0], [-9.567, 5.524, 0.0], [0.0, 0.0, 44.943]], "sites_fractional": [["Ga", 0.0077, 0.5101, 0.6246], ["Ga", 0.1774, 0.8404, 0.6248], ["Ga", 0.998, 0.0013, 0.6252], ["Ga", 0.1677, 0.3312, 0.6279], ["Ga", 0.3378, 0.6721, 0.6241], ["Ga", 0.3295, 0.1677, 0.6245], ["Ga", 0.5061, 0.5041, 0.6254], ["Ga", 0.67, 0.8345, 0.624], ["Ga", 0.5092, 0.014, 0.6219], ["Ga", 0.6758, 0.341, 0.6213], ["Ga", 0.8373, 0.6693, 0.621], ["Ga", 0.8386, 0.1769, 0.6232], ["N", 0.1741, 0.6736, 0.6095], ["N", 0.3376, 0.0068, 0.6092], ["N", 0.1645, 0.1676, 0.6103], ["N", 0.337, 0.5014, 0.6121], ["N", 0.5058, 0.8402, 0.6107], ["N", 0.5009, 0.3362, 0.6109], ["N", 0.6685, 0.6689, 0.6092], ["N", 0.833, 0.0034, 0.6103], ["N", 0.6745, 0.1751, 0.6075], ["N", 0.8416, 0.507, 0.608], ["N", 0.0067, 0.8384, 0.6106], ["N", 0.0097, 0.3426, 0.6108], ["Ga", 0.1673, 0.6675, 0.5666], ["Ga", 0.3333, 0.0008, 0.5663], ["Ga", 0.1661, 0.1672, 0.5671], ["Ga", 0.3331, 0.4992, 0.5677], ["Ga", 0.5008, 0.8341, 0.5668], ["Ga", 0.4995, 0.3336, 0.5669], ["Ga", 0.6661, 0.6666, 0.566], ["Ga", 0.8333, 0.0005, 0.5668], ["Ga", 0.668, 0.1675, 0.5653], ["Ga", 0.835, 0.5007, 0.5656], ["Ga", 0.002, 0.835, 0.5668], ["Ga", 0.0023, 0.3352, 0.5672], ["N", 0.0, 0.5, 0.5523], ["N", 0.1667, 0.8333, 0.5523], ["N", 0.0, 0.0, 0.5523], ["N", 0.1667, 0.3333, 0.5523], ["N", 0.3333, 0.6667, 0.5523], ["N", 0.3333, 0.1667, 0.5523], ["N", 0.5, 0.5, 0.5523], ["N", 0.6667, 0.8333, 0.5523], ["N", 0.5, 0.0, 0.5523], ["N", 0.6667, 0.3333, 0.5523], ["N", 0.8333, 0.6667, 0.5523], ["N", 0.8333, 0.1667, 0.5523], ["Ga", 0.0, 0.5, 0.5087], ["Ga", 0.1667, 0.8333, 0.5087], ["Ga", 0.0, 0.0, 0.5087], ["Ga", 0.1667, 0.3333, 0.5087], ["Ga", 0.3333, 0.6667, 0.5087], ["Ga", 0.3333, 0.1667, 0.5087], ["Ga", 0.5, 0.5, 0.5087], ["Ga", 0.6667, 0.8333, 0.5087], ["Ga", 0.5, 0.0, 0.5087], ["Ga", 0.6667, 0.3333, 0.5087], ["Ga", 0.8333, 0.6667, 0.5087], ["Ga", 0.8333, 0.1667, 0.5087], ["N", 0.1667, 0.6667, 0.4945], ["N", 0.3333, 1.0, 0.4945], ["N", 0.1667, 0.1667, 0.4945], ["N", 0.3333, 0.5, 0.4945], ["N", 0.5, 0.8333, 0.4945], ["N", 0.5, 0.3333, 0.4945], ["N", 0.6667, 0.6667, 0.4945], ["N", 0.8333, 1.0, 0.4945], ["N", 0.6667, 0.1667, 0.4945], ["N", 0.8333, 0.5, 0.4945], ["N", 0.0, 0.8333, 0.4945], ["N", 1.0, 0.3333, 0.4945], ["Ga", 0.1667, 0.6667, 0.4509], ["Ga", 0.3333, 1.0, 0.4509], ["Ga", 0.1667, 0.1667, 0.4509], ["Ga", 0.3333, 0.5, 0.4509], ["Ga", 0.5, 0.8333, 0.4509], ["Ga", 0.5, 0.3333, 0.4509], ["Ga", 0.6667, 0.6667, 0.4509], ["Ga", 0.8333, 1.0, 0.4509], ["Ga", 0.6667, 0.1667, 0.4509], ["Ga", 0.8333, 0.5, 0.4509], ["Ga", 0.0, 0.8333, 0.4509], ["Ga", 1.0, 0.3333, 0.4509], ["N", 0.0, 0.5, 0.4367], ["N", 0.1667, 0.8333, 0.4367], ["N", 0.0, 0.0, 0.4367], ["N", 0.1667, 0.3333, 0.4367], ["N", 0.3333, 0.6667, 0.4367], ["N", 0.3333, 0.1667, 0.4367], ["N", 0.5, 0.5, 0.4367], ["N", 0.6667, 0.8333, 0.4367], ["N", 0.5, 0.0, 0.4367], ["N", 0.6667, 0.3333, 0.4367], ["N", 0.8333, 0.6667, 0.4367], ["N", 0.8333, 0.1667, 0.4367], ["Ga", 0.0, 0.5, 0.3931], ["Ga", 0.1667, 0.8333, 0.3931], ["Ga", 0.0, 0.0, 0.3931], ["Ga", 0.1667, 0.3333, 0.3931], ["Ga", 0.3333, 0.6667, 0.3931], ["Ga", 0.3333, 0.1667, 0.3931], ["Ga", 0.5, 0.5, 0.3931], ["Ga", 0.6667, 0.8333, 0.3931], ["Ga", 0.5, 0.0, 0.3931], ["Ga", 0.6667, 0.3333, 0.3931], ["Ga", 0.8333, 0.6667, 0.3931], ["Ga", 0.8333, 0.1667, 0.3931], ["N", 0.1667, 0.6667, 0.3789], ["N", 0.3333, 1.0, 0.3789], ["N", 0.1667, 0.1667, 0.3789], ["N", 0.3333, 0.5, 0.3789], ["N", 0.5, 0.8333, 0.3789], ["N", 0.5, 0.3333, 0.3789], ["N", 0.6667, 0.6667, 0.3789], ["N", 0.8333, 1.0, 0.3789], ["N", 0.6667, 0.1667, 0.3789], ["N", 0.8333, 0.5, 0.3789], ["N", 0.0, 0.8333, 0.3789], ["N", 1.0, 0.3333, 0.3789], ["H", 0.3333, 1.0, 0.3562], ["H", 0.1667, 0.1667, 0.3562], ["H", 0.3333, 0.5, 0.3562], ["H", 0.5, 0.8333, 0.3562], ["H", 0.6667, 0.6667, 0.3562], ["H", 0.6667, 0.1667, 0.3562], ["H", 0.8333, 0.5, 0.3562], ["H", 0.0, 0.8333, 0.3562], ["H", 1.0, 0.3333, 0.3562], ["Ga", 0.9963, 0.4954, 0.0031], ["Ga", 0.1629, 0.8319, 0.0006], ["Ga", 0.9955, 0.994, 0.0001], ["Ga", 0.1594, 0.3254, 0.0002], ["Ga", 0.3282, 0.6647, 0.0012], ["Ga", 0.3305, 0.1633, 0.0001], ["Ga", 0.4958, 0.4965, 0.0003], ["Ga", 0.6624, 0.8285, 0.0002], ["Ga", 0.4977, 0.9966, 0.9988], ["Ga", 0.6631, 0.3284, 0.0016], ["Ga", 0.8262, 0.6592, 0.9983], ["Ga", 0.8293, 0.157, 0.0007], ["N", 0.1629, 0.6649, 0.0151], ["N", 0.332, 0.9981, 0.0141], ["N", 0.1637, 0.161, 0.0143], ["N", 0.3274, 0.4959, 0.0141], ["N", 0.4964, 0.8303, 0.0144], ["N", 0.4966, 0.3297, 0.0144], ["N", 0.663, 0.6624, 0.0139], ["N", 0.8297, 0.9932, 0.0149], ["N", 0.6638, 0.1611, 0.0144], ["N", 0.8286, 0.4967, 0.0148], ["N", 0.9927, 0.826, 0.0136], ["N", 0.9948, 0.3262, 0.015], ["Ga", 0.1667, 0.6671, 0.0582], ["Ga", 0.3338, 0.0001, 0.0575], ["Ga", 0.1664, 0.1659, 0.0576], ["Ga", 0.3326, 0.4994, 0.0576], ["Ga", 0.4999, 0.8335, 0.0576], ["Ga", 0.4993, 0.3328, 0.0578], ["Ga", 0.6667, 0.6664, 0.0574], ["Ga", 0.833, 0.9992, 0.0579], ["Ga", 0.6661, 0.1655, 0.0577], ["Ga", 0.8324, 0.5003, 0.058], ["Ga", 0.9985, 0.832, 0.0573], ["Ga", 0.9995, 0.3319, 0.0581], ["N", 0.0, 0.5, 0.072], ["N", 0.1667, 0.8333, 0.072], ["N", 0.0, 0.0, 0.072], ["N", 0.1667, 0.3333, 0.072], ["N", 0.3333, 0.6667, 0.072], ["N", 0.3333, 0.1667, 0.072], ["N", 0.5, 0.5, 0.072], ["N", 0.6667, 0.8333, 0.072], ["N", 0.5, 0.0, 0.072], ["N", 0.6667, 0.3333, 0.072], ["N", 0.8333, 0.6667, 0.072], ["N", 0.8333, 0.1667, 0.072], ["Ga", 0.0, 0.5, 0.1156], ["Ga", 0.1667, 0.8333, 0.1156], ["Ga", 0.0, 0.0, 0.1156], ["Ga", 0.1667, 0.3333, 0.1156], ["Ga", 0.3333, 0.6667, 0.1156], ["Ga", 0.3333, 0.1667, 0.1156], ["Ga", 0.5, 0.5, 0.1156], ["Ga", 0.6667, 0.8333, 0.1156], ["Ga", 0.5, 0.0, 0.1156], ["Ga", 0.6667, 0.3333, 0.1156], ["Ga", 0.8333, 0.6667, 0.1156], ["Ga", 0.8333, 0.1667, 0.1156], ["N", 0.1667, 0.6667, 0.1298], ["N", 0.3333, 1.0, 0.1298], ["N", 0.1667, 0.1667, 0.1298], ["N", 0.3333, 0.5, 0.1298], ["N", 0.5, 0.8333, 0.1298], ["N", 0.5, 0.3333, 0.1298], ["N", 0.6667, 0.6667, 0.1298], ["N", 0.8333, 1.0, 0.1298], ["N", 0.6667, 0.1667, 0.1298], ["N", 0.8333, 0.5, 0.1298], ["N", 0.0, 0.8333, 0.1298], ["N", 1.0, 0.3333, 0.1298], ["Ga", 0.1667, 0.6667, 0.1734], ["Ga", 0.3333, 1.0, 0.1734], ["Ga", 0.1667, 0.1667, 0.1734], ["Ga", 0.3333, 0.5, 0.1734], ["Ga", 0.5, 0.8333, 0.1734], ["Ga", 0.5, 0.3333, 0.1734], ["Ga", 0.6667, 0.6667, 0.1734], ["Ga", 0.8333, 1.0, 0.1734], ["Ga", 0.6667, 0.1667, 0.1734], ["Ga", 0.8333, 0.5, 0.1734], ["Ga", 0.0, 0.8333, 0.1734], ["Ga", 1.0, 0.3333, 0.1734], ["N", 0.0, 0.5, 0.1876], ["N", 0.1667, 0.8333, 0.1876], ["N", 0.0, 0.0, 0.1876], ["N", 0.1667, 0.3333, 0.1876], ["N", 0.3333, 0.6667, 0.1876], ["N", 0.3333, 0.1667, 0.1876], ["N", 0.5, 0.5, 0.1876], ["N", 0.6667, 0.8333, 0.1876], ["N", 0.5, 0.0, 0.1876], ["N", 0.6667, 0.3333, 0.1876], ["N", 0.8333, 0.6667, 0.1876], ["N", 0.8333, 0.1667, 0.1876], ["Ga", 0.0, 0.5, 0.2312], ["Ga", 0.1667, 0.8333, 0.2312], ["Ga", 0.0, 0.0, 0.2312], ["Ga", 0.1667, 0.3333, 0.2312], ["Ga", 0.3333, 0.6667, 0.2312], ["Ga", 0.3333, 0.1667, 0.2312], ["Ga", 0.5, 0.5, 0.2312], ["Ga", 0.6667, 0.8333, 0.2312], ["Ga", 0.5, 0.0, 0.2312], ["Ga", 0.6667, 0.3333, 0.2312], ["Ga", 0.8333, 0.6667, 0.2312], ["Ga", 0.8333, 0.1667, 0.2312], ["N", 0.1667, 0.6667, 0.2454], ["N", 0.3333, 1.0, 0.2454], ["N", 0.1667, 0.1667, 0.2454], ["N", 0.3333, 0.5, 0.2454], ["N", 0.5, 0.8333, 0.2454], ["N", 0.5, 0.3333, 0.2454], ["N", 0.6667, 0.6667, 0.2454], ["N", 0.8333, 1.0, 0.2454], ["N", 0.6667, 0.1667, 0.2454], ["N", 0.8333, 0.5, 0.2454], ["N", 0.0, 0.8333, 0.2454], ["N", 1.0, 0.3333, 0.2454], ["H", 0.3333, 1.0, 0.2681], ["H", 0.1667, 0.1667, 0.2681], ["H", 0.3333, 0.5, 0.2681], ["H", 0.5, 0.8333, 0.2681], ["H", 0.6667, 0.6667, 0.2681], ["H", 0.6667, 0.1667, 0.2681], ["H", 0.8333, 0.5, 0.2681], ["H", 0.0, 0.8333, 0.2681], ["H", 1.0, 0.3333, 0.2681], ["Lu", 0.1518, 0.1483, 0.932], ["Lu", 0.307, 0.6685, 0.8755], ["O", 0.257, 0.4568, 0.8571], ["O", 0.7438, 0.6858, 0.7133], ["Lu", 0.8265, 0.9792, 0.9323], ["O", 0.5372, 0.5373, 0.6682], ["O", 0.4342, 0.0646, 0.719], ["O", 0.5983, 0.9366, 0.7157], ["Lu", 0.8298, 0.3163, 0.9411], ["Lu", 0.0104, 0.7164, 0.689], ["Lu", 0.301, 0.1074, 0.8632], ["O", 0.6865, 0.3012, 0.7788], ["Si", 0.1785, 0.1494, 0.7782], ["Lu", 0.449, 0.4718, 0.8736], ["Lu", 0.8853, 0.8475, 0.7443], ["O", 0.9445, 0.0491, 0.723], ["O", 0.1991, 0.8464, 0.6658], ["O", 0.1668, 0.9959, 0.9015], ["Lu", 0.3952, 0.8733, 0.6882], ["O", 0.154, 0.3115, 0.9593], ["O", 0.2899, 0.7673, 0.7283], ["O", 0.3105, 0.8101, 0.908], ["O", 0.8781, 0.6902, 0.7745], ["O", 0.1107, 0.9739, 0.8396], ["Lu", 0.1774, 0.4906, 0.8156], ["O", 0.7244, 0.067, 0.8403], ["O", 0.9341, 0.6309, 0.9085], ["O", 0.476, 0.4778, 0.9598], ["O", 0.8426, 0.1973, 0.6633], ["O", 0.6593, 0.3151, 0.9603], ["O", 0.9913, 0.487, 0.9623], ["O", 0.6928, 0.3302, 0.8411], ["Lu", 0.7954, 0.0263, 0.6905], ["O", 0.1835, 0.322, 0.6691], ["O", 0.4505, 0.637, 0.9028], ["O", 0.8331, 0.2141, 0.7217], ["O", 0.3511, 0.6845, 0.6651], ["O", 0.6653, 0.5091, 0.9037], ["O", 0.3179, 0.6629, 0.9594], ["Lu", 0.2776, 0.9431, 0.7494], ["O", 0.9206, 0.688, 0.8473], ["Lu", 0.51, 0.7853, 0.7507], ["Lu", 0.0297, 0.7956, 0.8084], ["Lu", 0.8289, 0.2895, 0.8085], ["O", 0.4852, 0.9566, 0.7734], ["O", 0.418, 0.3113, 0.8443], ["O", 0.3323, 0.1613, 0.958], ["Lu", 0.3829, 0.8644, 0.8143], ["O", 0.5083, 0.8134, 0.848], ["O", 0.823, 0.6719, 0.6624], ["Si", 0.7981, 0.6406, 0.9224], ["Lu", 0.6218, 0.1557, 0.871], ["O", 0.0232, 0.0039, 0.7827], ["O", 0.5223, 0.0502, 0.6619], ["Lu", 0.1213, 0.5954, 0.7511], ["O", 0.8366, 0.1388, 0.7817], ["O", 0.7094, 0.839, 0.7711], ["O", 0.3018, 0.1129, 0.7849], ["Lu", 0.7262, 0.4905, 0.7518], ["Si", 0.667, 0.9197, 0.8603], ["Lu", 0.8606, 0.4935, 0.8669], ["Lu", 0.635, 0.134, 0.7437], ["O", 0.4369, 0.0548, 0.839], ["O", 0.1429, 0.5053, 0.9069], ["O", 0.6926, 0.3567, 0.6612], ["O", 0.4869, 0.9828, 0.9578], ["O", 0.9447, 0.5585, 0.7241], ["O", 0.2059, 0.2099, 0.7433], ["Lu", 0.3115, 0.4877, 0.9374], ["O", 0.8174, 0.7895, 0.9116], ["O", 0.5285, 0.4297, 0.7755], ["O", 0.3381, 0.6149, 0.7827], ["O", 0.6834, 0.8121, 0.6665], ["O", 0.3308, 0.3313, 0.9072], ["Lu", 0.9676, 0.8672, 0.8749], ["O", 0.6618, 0.3273, 0.7195], ["O", 0.7966, 0.6246, 0.9578], ["O", 0.98, 0.4039, 0.8439], ["Lu", 0.327, 0.9895, 0.9318], ["O", 0.8253, 0.3034, 0.8943], ["Lu", 0.8502, 0.3709, 0.6905], ["O", 0.8235, 0.1438, 0.9594], ["Lu", 0.5081, 0.2716, 0.8064], ["O", 0.655, 0.9602, 0.8952], ["O", 0.4566, 0.5932, 0.7269], ["O", 0.1795, 0.2848, 0.7938], ["Lu", 0.3556, 0.4481, 0.7605], ["O", 0.6564, 0.8335, 0.9595], ["Lu", 0.1386, 0.1043, 0.6952], ["Lu", 0.5142, 0.3376, 0.9341], ["O", 0.1654, 0.4429, 0.7299], ["O", 0.0116, 0.4257, 0.7823], ["Lu", 0.4953, 0.8214, 0.933], ["O", 0.7838, 0.8767, 0.8514], ["O", 0.1654, 0.8348, 0.9599], ["O", 0.1888, 0.7885, 0.7842], ["O", 0.2157, 0.6842, 0.8359], ["Lu", 0.0411, 0.3245, 0.8808], ["Lu", 0.0005, 0.2436, 0.7482], ["Lu", 0.1172, 0.6566, 0.9348], ["O", 0.0079, 0.5414, 0.6648], ["Lu", 0.5107, 0.2167, 0.6842], ["O", 0.0918, 0.8993, 0.722], ["Lu", 0.8241, 0.9722, 0.8045], ["Lu", 0.3113, 0.5133, 0.6911], ["O", 0.3171, 0.167, 0.6658], ["Si", 0.6889, 0.6728, 0.6789], ["O", 0.9914, 0.1273, 0.9005], ["O", 0.4729, 0.1614, 0.9006], ["O", 0.976, 0.9996, 0.6656], ["O", 0.9907, 0.9985, 0.9594]]}, "definitions": "The barrier for holes is the channel's valence edge less the insulator's, and that for electrons is the insulator's conduction edge less the channel's. By our own rule, the glass's valence edge passes over one filled level for every 20 anions, which in oxides usually puts it 0.2 to 0.7 eV under the highest, and with nitrogen can put it further. Its conduction edge passes over up to as many empty levels that are spread over fewer than ten atoms.", "run_times": ["r²SCAN and HSE06 on the channel's crystal (4 atoms): 11 s on 16 vCPUs (Intel Xeon).", "melt, quench and vibrations of the glass with PET-MAD, 6 runs (102 atoms): 2,100 to 2,197 s each on 4 vCPUs (AMD EPYC).", "r²SCAN relaxation of the glass in the DFT code, 6 runs (102 atoms): 210 to 1,377 s each on 16 vCPUs (AMD EPYC, Intel Xeon).", "levels of the glass in the DFT code, once with HSE06 and twice with dielectric-dependent PBE0, 6 runs (102 atoms): 785 to 1,165 s each on 16 vCPUs (AMD EPYC, Intel Xeon).", "melt and quench of the insulator on the channel with PET-MAD, 10 runs (279 atoms): 809 to 3,056 s each on 16 vCPUs (AMD EPYC, Intel Xeon).", "r²SCAN relaxation of the stack in the DFT code, 10 runs (369 atoms): 458 to 1,042 s each on 16 vCPUs (Intel Xeon)."]}